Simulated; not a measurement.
{"material": "A free film of non-polar orthorhombic (Pbcn) ZrO2 with (001) faces, 6 layers of cations thick, at its crystal's own lattice, with 2 × (H2O taken up) on each face of the cell", "series": ["A free film of ZrO2 with faces that come from the fluorite cube's {100}, 6 layers of cations thick, at its crystal's own lattice, with 2 × (H2O taken up) on each face of the cell. What changes is the phase and its face.", "A free film of non-polar orthorhombic (Pbcn) ZrO2 with (001) faces, 6 layers of cations thick, at its crystal's own lattice, with both faces ended alike. What changes is the ending.", "A free film of a compound in the phase non-polar orthorhombic (Pbcn) with (001) faces, 6 layers of cations thick, at its crystal's own lattice, with 2 × (H2O taken up) on each face of the cell. What changes is the compound.", "A free film of non-polar orthorhombic (Pbcn) ZrO2 with (001) faces, 6 layers of cations thick, at its crystal's own lattice, with n × (H2O taken up) on each face of the cell. What changes is the number n."], "method": "Plane-wave PAW DFT in VASP 6.6.1, with static nuclei and a 600 eV cutoff, on a neutral periodic film of Zr12O28H8 with 14 Å of vacuum and a dipole correction. It was cut from the crystal's r²SCAN+rVV10 structure (indexed on a cell of 5.029, 5.615 and 5.183 Å at 90.0°, 90.0° and 90.0°), with a face of 5.029 × 5.615 Å at 90.0°. Energies are on a 2×2 k-mesh that is shifted off Γ. Levels are on a 2×2 one with Γ, which can miss a band's edge, and so are HSE06's energies, as differences from r²SCAN+rVV10's. One-shot HSE06 is HSE06's energy and levels on r²SCAN+rVV10's orbitals, without self-consistency. There is no vibrational energy, substrate or electrode. The learned potential PET-MAD, with an electrostatic term of ours, relaxed 543 arrangements of a face on 1 cut of the crystal, with the inside held, and then 48 whole films. With its steps, r²SCAN+rVV10 relaxed 3 structures, and this is the lowest that keeps the phase. The others ended -0.40 and -0.73 eV from it. No larger cell was searched, and no other phase unless the film fell into it. Every atom was free, with no symmetry. The other functionals' values are single points on that structure and on its crystal's. By our own marks, a film keeps its phase if at most a twentieth of its middle layers' bonds break, as few are new, and as vectors they lie within 0.35 Å of the crystal's on average. A bond that moves by over 1.2 Å counts as broken.", "known_errors": ["r²SCAN+rVV10's adsorption energies of water, with no vibrations, against 10 heats measured on oxides' powders: 39% off on average (our mark is 25%), and 10 are too large in size; the changes between them are 59% off (mark 50%), and 26 of 33 go the right way. This missed our marks.", "r²SCAN+rVV10's adsorption energies of water and ammonia, with no vibrations, against 6 from thermal desorption off single faces of TiO2 and MgO: 24% off on average (our mark is 25%), and 5 are too large in size; the changes between them are 40% off (mark 50%), and 6 of 6 go the right way. This met our marks.", "r²SCAN+rVV10's surface energies with water, against 7 measured on powders: 62% off on average (our mark is 25%), and 0 are too large in size; the changes between them are 92% off (mark 50%), and 13 of 17 go the right way. This missed our marks.", "The crystals' ionisation energies in HSE06, one-shot or self-consistent, against 9 from photoemission on oxides and GaN: 7% off on average (our mark is 10%), and 3 are too large in size; the changes between them are 71% off (mark 50%), and 24 of 27 go the right way. This missed our marks.", "A search with twice the effort, from another seed, found a lower form, by over 0.02 J/m², in 3 of 34 films with an ending or moved ions that keep their phase. The largest gain was 0.09 J/m², or 8% of their mean surface energy.", "The records give the forms so found, but a film with no such start may have missed as much.", "With hydrogen on the faces, the levels depend on which of several nearly tied arrangements is lowest. In 33 of our first 94 watered films with several forms, those within 0.1 eV of each other differed by over 0.5 eV in the vacuum's step, and by up to 1.9 eV, or 30% of an ionisation energy.", "In PBEsol, Quantum ESPRESSO's energies for each area differ from VASP's by 1.1% on average, in 82 of our bare films.", "On average over the 319 of our bare ZrO2 films that had both, one-shot HSE06 differs from self-consistent HSE06 by 0.2% in the energy for each area, +0.05 eV (+0.6%) in the ionisation energy and +0.12 eV (+2.4%) in the gap."], "doubts": ["Some of these results are doubtful; see the notes after them."], "thickness_at_the_crystal's_density_nm": 1.55, "r²SCAN+rVV10_phase": "Of the 36 bonds that its middle has as cut, it has broken 0, and it has made 0 new. As vectors they lie 0.02 Å from the crystal's. The coordination there is 5.7. So it keeps its phase. It is only metastable, as another film that was found lies 0.73 eV a cell (61 meV per cation) lower in r²SCAN+rVV10, at the same lattice. Of the 36 bonds that that one's middle has as cut, it has broken 0, and it has made 8 new. As vectors they lie 0.35 Å from the crystal's. The coordination there is 6.3. So it has left its phase, as it was cut. Of the compound's crystals that we calculated, each turned and strained to fit, the nearest to its middle is monoclinic (P2₁/c), with the atoms a root-mean-square 0.17 Å off, and the next is non-polar orthorhombic (Pbcn), at 0.27 Å. That is no close fit.", "energies": {"about": "The film's energy over that of its crystal and the gases, for the area of its two faces, so it's their mean. The cell takes up 4 H2O, as free molecules at 0 K.", "surface_energy_J_per_m2": {"r²SCAN+rVV10": -0.211, "r²SCAN": -0.243, "PBEsol": -0.304, "LDA": -0.592, "one-shot HSE06": -0.13, "HSE06": -0.136}, "the_compound's_usual_phase": "monoclinic (P2₁/c)", "the_film's_energy_over_that_phase's_crystal_and_the_gases_meV_per_cation": {"r²SCAN+rVV10": 80.4, "r²SCAN": 54.7, "PBEsol": 70.3, "LDA": 24.1, "one-shot HSE06": 70.3, "HSE06": 72.1}, "its_own_crystal's_part_of_that_meV_per_cation": {"r²SCAN+rVV10": 142.5, "r²SCAN": 125.9, "PBEsol": 159.5, "LDA": 198.1, "one-shot HSE06": 108.6, "HSE06": 112.1}, "coverage": "7.08 × (H2O taken up) per nm²", "energy_of_the_change_from_the_bare_film_eV": {"for": "each (H2O taken up)", "r²SCAN+rVV10": -1.704, "r²SCAN": -1.57, "PBEsol": -1.447, "LDA": -1.841, "one-shot HSE06": -1.454, "HSE06": -1.447, "methods_agree_on_the_sign": "yes"}}, "r²SCAN+rVV10_stress": {"about": "The film's stress beyond its crystal's, as the mean of its two faces. It's positive where a face would shrink, and x is along the cell's first axis.", "surface_stress_N_per_m": {"xx": 0.14, "yy": 0.32, "xy": 0.0}}, "levels_eV": {"the_top's_vacuum_over_the_bottom's": {"r²SCAN+rVV10": 0.0, "r²SCAN": 0.0, "PBEsol": 0.0, "LDA": 0.0, "HSE06": 0.0}, "about_the_edges": "Against the vacuum beside each face. The film's own edges are its last filled and first empty levels, wherever in the film they lie. The crystal's edges are those of the bulk, placed by the mean potential at the middle layers' cations, so they leave out surface states and confinement.", "the_film's_own_edges": {"r²SCAN+rVV10": {"top": {"ionisation_energy": 6.85, "electron_affinity": 1.95}, "bottom": {"ionisation_energy": 6.86, "electron_affinity": 1.95}, "gap": 4.9}, "one-shot HSE06": {"top": {"ionisation_energy": 7.61, "electron_affinity": 1.47}, "bottom": {"ionisation_energy": 7.61, "electron_affinity": 1.47}, "gap": 6.14}, "HSE06": {"top": {"ionisation_energy": 7.64, "electron_affinity": 1.59}, "bottom": {"ionisation_energy": 7.64, "electron_affinity": 1.59}, "gap": 6.05}}, "the_crystal's_edges": {"r²SCAN+rVV10": {"top": {"ionisation_energy": 6.87, "electron_affinity": 1.89}, "bottom": {"ionisation_energy": 6.87, "electron_affinity": 1.89}, "gap": 4.98}, "one-shot HSE06": {"top": {"ionisation_energy": 7.61, "electron_affinity": 1.38}, "bottom": {"ionisation_energy": 7.62, "electron_affinity": 1.39}, "gap": 6.23}, "HSE06": {"top": {"ionisation_energy": 7.65, "electron_affinity": 1.51}, "bottom": {"ionisation_energy": 7.65, "electron_affinity": 1.51}, "gap": 6.14}}, "a_triplet's_energy_over_this_state_in_r²SCAN+rVV10": "about 5.2. "}, "r²SCAN+rVV10_structure": {"about": "Coordinations are Hoppe's effective ones, with their weighted bond lengths. An anion's charge is Bader's, with its hydrogens'. A face's anions are those down to 1.2 Å under its outer layer of cations.", "space_group_within_0.05_A": "P2_1/c", "its_cut_leaves_two_like_faces": true, "the_crystal": {"coordination": 5.7, "bond_A": 2.096, "bader_charge_e": 2.69, "anions": ["8 O on 3 cations at 2.11 Å, -1.34 e"]}, "layers_of_cations_from_the_top": {"coordination": [5.8, 5.7, 5.7, 5.7, 5.7, 5.8], "bond_A": [2.1, 2.099, 2.097, 2.097, 2.099, 2.1], "bader_charge_e": [2.7, 2.69, 2.69, 2.69, 2.69, 2.7]}, "spacings_between_them_A": [2.58, 2.605, 2.583, 2.605, 2.579], "their_changes_from_the_crystal's_percent": [-0.5, 0.5, -0.3, 0.5, -0.5], "each_face's_anions_and_any_foreign_ones_inside": {"top": ["2 O on 3 cations at 2.11 Å, -1.34 e", "2 OH on 1 cation at 2.06 Å, -0.68 e", "2 OH on 2 cations at 2.15 Å, -0.69 e"], "bottom": ["2 O on 3 cations at 2.11 Å, -1.34 e", "2 OH on 1 cation at 2.06 Å, -0.68 e", "2 OH on 2 cations at 2.15 Å, -0.69 e"]}, "cell_A": [[5.029, 0.0, 0.0], [0.0, 5.615, 0.0], [0.0, 0.0, 31.2]], "fractional_positions": {"H": "0.7351 0.9883 0.7758; 0.7659 0.4883 0.7758; 0.0577 0.2115 0.7496; 0.4434 0.7115 0.7496; 0.5571 0.2886 0.2504; 0.9430 0.7887 0.2504; 0.2655 0.0119 0.2242; 0.2348 0.5119 0.2242", "O": "0.7640 0.3477 0.7580; 0.7369 0.8477 0.7580; 0.1964 0.1088 0.7363; 0.3047 0.6089 0.7362; 0.7638 0.0774 0.6761; 0.7375 0.5773 0.6761; 0.2723 0.4028 0.6556; 0.2287 0.9028 0.6556; 0.7716 0.9021 0.5935; 0.7292 0.4021 0.5935; 0.2267 0.0937 0.5725; 0.2742 0.5937 0.5725; 0.7696 0.0897 0.5104; 0.7312 0.5897 0.5104; 0.2694 0.4101 0.4896; 0.2311 0.9101 0.4896; 0.7740 0.9060 0.4274; 0.7264 0.4060 0.4274; 0.2291 0.0976 0.4065; 0.2714 0.5976 0.4065; 0.7720 0.0970 0.3444; 0.7283 0.5970 0.3444; 0.2630 0.4229 0.3239; 0.2370 0.9229 0.3239; 0.6958 0.3912 0.2637; 0.8042 0.8913 0.2637; 0.2366 0.6525 0.2420; 0.2635 0.1525 0.2420", "Zr": "0.5051 0.2954 0.7076; 0.9959 0.7955 0.7075; 0.5014 0.6942 0.6249; 0.9996 0.1943 0.6249; 0.0012 0.7998 0.5414; 0.4994 0.2999 0.5414; 0.5011 0.6999 0.4586; 0.9993 0.1999 0.4586; 0.0011 0.8055 0.3751; 0.4991 0.3056 0.3751; 0.0046 0.2047 0.2925; 0.4956 0.7047 0.2924"}}, "notes_on_the_results": {"doubts": ["ZrO2's free Pbcn crystal isn't quite a minimum in r²SCAN+rVV10. ", "Any faces with which it leaves its phase are passed over, so its faces needn't be those that it has at other thicknesses.", "No barrier towards the lower film was calculated, so this one may only rest on a shoulder on the way there.", "The bare film leaves this phase, so the energy of the change from it includes that, and is only rough. "]}, "run_times": ["a crystal's r²SCAN+rVV10 relaxation in VASP, with steps from PET-MAD, 10 runs (12 to 24 atoms): 274 to 1,537 s each on 16 vCPUs (AMD EPYC, Intel Xeon).", "a search of the faces with the learned potential PET-MAD, 5 runs (36 to 48 atoms): 176 to 347 s each on 16 vCPUs (AMD EPYC, Intel Xeon).", "a film's r²SCAN+rVV10 relaxation in VASP, with steps from PET-MAD, 12 runs (36 to 48 atoms): 554 to 2,219 s each on 16 vCPUs (AMD EPYC, Intel Xeon).", "relaxations with the learned potential PET-MAD, 2 runs (36 to 48 atoms): 56 to 57 s each on 8 vCPUs (AMD EPYC).", "a film's single points in VASP, in r²SCAN+rVV10, r²SCAN, PBEsol and the LDA, with Bader's charges by critic2, 2 runs (36 to 48 atoms): 415 to 833 s each on 16 vCPUs (Intel Xeon).", "a film's r²SCAN+rVV10 single point in VASP, as a triplet (48 atoms): 1,577 s on 16 vCPUs (AMD EPYC).", "a film's one-shot HSE06 single point in VASP, after one in r²SCAN+rVV10, 2 runs (36 to 48 atoms): 515 to 630 s each on 16 vCPUs (AMD EPYC, Intel Xeon).", "a film's HSE06 single point in VASP, after one in r²SCAN+rVV10, 2 runs (36 to 48 atoms): 1,574 to 3,914 s each on 32 vCPUs (AMD EPYC).", "a crystal's single points in VASP, in r²SCAN+rVV10, r²SCAN, PBEsol and the LDA, with Bader's charges by critic2 (12 atoms): 153 s on 8 vCPUs (AMD EPYC).", "a crystal's one-shot HSE06 single point in VASP, after one in r²SCAN+rVV10, 3 runs (12 atoms): 97 to 199 s each on 8 vCPUs (AMD EPYC).", "a crystal's HSE06 single point in VASP, after one in r²SCAN+rVV10 (12 atoms): 698 s on 16 vCPUs (AMD EPYC).", "a crystal's single points in VASP, in r²SCAN+rVV10, r²SCAN, PBEsol and the LDA, with Bader's charges by critic2, 2 runs (12 atoms): 179 to 256 s each on 16 vCPUs (AMD EPYC).", "a crystal's HSE06 single point in VASP, after one in r²SCAN+rVV10, 2 runs (12 atoms): 838 to 1,148 s each on 32 vCPUs (AMD EPYC).", "a molecule's r²SCAN+rVV10 relaxation in VASP, and its single points in the other functionals (3 atoms): 457 s on 16 vCPUs (AMD EPYC).", "a crystal's r²SCAN+rVV10 relaxation in VASP, with steps from PET-MAD, 2 runs (12 atoms): 330 to 446 s each on 8 vCPUs (Intel Xeon)."]}